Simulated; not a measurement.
{"series": "Al0.75Sc0.25N with n Ca on cation sites and n Hf on cation sites, in a cell of 48 formula units, stress-free", "what_changes": "the number n", "about": "These values are gathered from the members' own records, and the series may have further members that aren't given here. A pair of members is compared in the methods that have both. The methods disagree on it if two put it in opposite orders, each by more than any stated margin, and it's otherwise too close to tell if one is within that margin. Signs are counted likewise. A percentage is null where the mean size is within the margin. Agreement between methods doesn't show that they're right.", "quantities": [{"quantity": "the rock salt phase's energy over the wurtzite phase's, in meV per formula unit", "methods_and_checks": ["DFT, from structures that the learned potential PET-MAD proposed. Each semilocal functional has its own relaxations, and any other method is a single point on those of r²SCAN+rVV10. Rock salt's cations are always quasi-random. The nearest checks against measurements follow, for r²SCAN+rVV10. The dopant's share past which rock salt is lower than wurtzite, against where it first appears in films: 33% off on 4 values (mark 25%). This missed our marks. It's 49% against 35 to 40% in AlScN, 37% against 58% in ZnMgO, and 19% against 30% in AlCrN."], "members": [{"member": "n = 0 (Al36Sc12N48)", "r²SCAN+rVV10": 157.7, "r²SCAN": 202.4, "PBEsol": 74.5, "LDA": 53.4, "HSE06": 160.3}, {"member": "n = 1 (Al34Sc12HfCaN48)", "r²SCAN+rVV10": 162.3, "r²SCAN": 207.6, "PBEsol": 80.2, "LDA": 59.4, "HSE06": 167.9}, {"member": "n = 2 (Al32Sc12Hf2Ca2N48)", "r²SCAN+rVV10": 141.7, "r²SCAN": 187.4, "PBEsol": 65.0, "LDA": 43.7, "HSE06": 150.3}, {"member": "n = 4 (Al28Sc12Hf4Ca4N48)", "r²SCAN+rVV10": 98.3, "r²SCAN": 144.0, "PBEsol": 30.2, "LDA": 6.8, "HSE06": 114.2}], "agreement": {"margin": 2.0, "all methods": {"on_each_member's_sign": {"agree": 4, "disagree": 0}, "on_each_pair's_order": {"agree": 6, "disagree": 0}}, "r²SCAN against r²SCAN+rVV10": {"on_each_member's_sign": {"agree": 4, "disagree": 0}, "on_each_pair's_order": {"agree": 6, "disagree": 0}, "mean_difference": 45.4, "mean_absolute_difference_as_percent_of_the_mean_size": 32.4, "mean_absolute_difference_in_changes_between_members_as_percent_of_their_mean_size": 1.6}, "PBEsol against r²SCAN+rVV10": {"on_each_member's_sign": {"agree": 4, "disagree": 0}, "on_each_pair's_order": {"agree": 6, "disagree": 0}, "mean_difference": -77.5, "mean_absolute_difference_as_percent_of_the_mean_size": 55.4, "mean_absolute_difference_in_changes_between_members_as_percent_of_their_mean_size": 24.4}, "LDA against r²SCAN+rVV10": {"on_each_member's_sign": {"agree": 4, "disagree": 0}, "on_each_pair's_order": {"agree": 6, "disagree": 0}, "mean_difference": -99.2, "mean_absolute_difference_as_percent_of_the_mean_size": 70.8, "mean_absolute_difference_in_changes_between_members_as_percent_of_their_mean_size": 20.8}, "HSE06 against r²SCAN+rVV10": {"on_each_member's_sign": {"agree": 4, "disagree": 0}, "on_each_pair's_order": {"agree": 6, "disagree": 0}, "mean_difference": 8.18, "mean_absolute_difference_as_percent_of_the_mean_size": 5.8, "mean_absolute_difference_in_changes_between_members_as_percent_of_their_mean_size": 20.6}}}, {"quantity": "the wurtzite phase's gap, in eV", "methods_and_checks": ["DFT, from structures that the learned potential PET-MAD proposed. Each semilocal functional has its own relaxations, and any other method is a single point on those of r²SCAN+rVV10. The gap counts a defect's level. The nearest checks against measurements follow. The HSE06 gap, against AlScN, AlBN, AlYN and ZnMgO films: 12% off on 13 values (mark 10%); the changes are 39% off; 7 of 8 go the right way. This missed our marks."], "members": [{"member": "n = 0 (Al36Sc12N48)", "r²SCAN+rVV10": 3.93, "r²SCAN": 3.97, "PBEsol": 3.43, "LDA": 3.4, "HSE06": 4.81}, {"member": "n = 1 (Al34Sc12HfCaN48)", "r²SCAN+rVV10": 3.77, "r²SCAN": 3.79, "PBEsol": 3.31, "LDA": 3.29, "HSE06": 4.69}, {"member": "n = 2 (Al32Sc12Hf2Ca2N48)", "r²SCAN+rVV10": 3.37, "r²SCAN": 3.38, "PBEsol": 2.97, "LDA": 2.96, "HSE06": 4.25}, {"member": "n = 4 (Al28Sc12Hf4Ca4N48)", "r²SCAN+rVV10": 2.48, "r²SCAN": 2.5, "PBEsol": 2.13, "LDA": 2.09, "HSE06": 3.3}], "agreement": {"margin": 0.03, "all methods": {"on_each_member's_sign": {"agree": 4, "disagree": 0}, "on_each_pair's_order": {"agree": 6, "disagree": 0}}, "r²SCAN against r²SCAN+rVV10": {"on_each_member's_sign": {"agree": 4, "disagree": 0}, "on_each_pair's_order": {"agree": 6, "disagree": 0}, "mean_difference": 0.0225, "mean_absolute_difference_as_percent_of_the_mean_size": 0.7, "mean_absolute_difference_in_changes_between_members_as_percent_of_their_mean_size": 1.9}, "PBEsol against r²SCAN+rVV10": {"on_each_member's_sign": {"agree": 4, "disagree": 0}, "on_each_pair's_order": {"agree": 6, "disagree": 0}, "mean_difference": -0.427, "mean_absolute_difference_as_percent_of_the_mean_size": 12.6, "mean_absolute_difference_in_changes_between_members_as_percent_of_their_mean_size": 10.7}, "LDA against r²SCAN+rVV10": {"on_each_member's_sign": {"agree": 4, "disagree": 0}, "on_each_pair's_order": {"agree": 6, "disagree": 0}, "mean_difference": -0.453, "mean_absolute_difference_as_percent_of_the_mean_size": 13.4, "mean_absolute_difference_in_changes_between_members_as_percent_of_their_mean_size": 10.3}, "HSE06 against r²SCAN+rVV10": {"on_each_member's_sign": {"agree": 4, "disagree": 0}, "on_each_pair's_order": {"agree": 6, "disagree": 0}, "mean_difference": 0.875, "mean_absolute_difference_as_percent_of_the_mean_size": 25.8, "mean_absolute_difference_in_changes_between_members_as_percent_of_their_mean_size": 6.3}}}, {"quantity": "the barrier to uniform reversal by the layered hexagonal structure, in meV per formula unit", "methods_and_checks": ["DFT, from structures that the learned potential PET-MAD proposed. Each semilocal functional has its own relaxations, and any other method is a single point on those of r²SCAN+rVV10. A barrier is its top over the starting state, so it leaves out the larger climb from any lower structure on the way. Barriers have no measured values. The nearest checks against measurements follow, for r²SCAN+rVV10. The steepest slope of a uniform reversal's energy against its polarisation, in stress-free cells, against alloy films' coercive fields: 4.0 times as large on 9 values (mark 50%). This missed our marks. In clamped AlScN it's 6 times. Films switch by nuclei and moving walls. That slope's relative changes, against those of coercive fields: the changes are 39% off; 12 of 14 go the right way. This met our marks."], "members": [{"member": "n = 0 (Al36Sc12N48)", "r²SCAN+rVV10": 117.4, "r²SCAN": 126.8, "PBEsol": 85.4, "LDA": 79.8, "HSE06": 115.3}, {"member": "n = 1 (Al34Sc12HfCaN48)", "r²SCAN+rVV10": 116.3, "r²SCAN": 125.8, "PBEsol": 82.7, "LDA": 77.0, "HSE06": 114.1}, {"member": "n = 2 (Al32Sc12Hf2Ca2N48)", "r²SCAN+rVV10": 100.9, "r²SCAN": 110.2, "PBEsol": 70.6, "LDA": 64.5, "HSE06": 99.2}, {"member": "n = 4 (Al28Sc12Hf4Ca4N48)", "r²SCAN+rVV10": 79.9, "r²SCAN": 89.7, "PBEsol": 49.2, "LDA": 41.6, "HSE06": 78.8}], "agreement": {"margin": 2.0, "all methods": {"on_each_member's_sign": {"agree": 4, "disagree": 0}, "on_each_pair's_order": {"agree": 5, "disagree": 0, "too_close_to_tell": 1}}, "r²SCAN against r²SCAN+rVV10": {"on_each_member's_sign": {"agree": 4, "disagree": 0}, "on_each_pair's_order": {"agree": 5, "disagree": 0, "too_close_to_tell": 1}, "mean_difference": 9.5, "mean_absolute_difference_as_percent_of_the_mean_size": 9.2, "mean_absolute_difference_in_changes_between_members_as_percent_of_their_mean_size": 1.3}, "PBEsol against r²SCAN+rVV10": {"on_each_member's_sign": {"agree": 4, "disagree": 0}, "on_each_pair's_order": {"agree": 5, "disagree": 0, "too_close_to_tell": 1}, "mean_difference": -31.7, "mean_absolute_difference_as_percent_of_the_mean_size": 30.5, "mean_absolute_difference_in_changes_between_members_as_percent_of_their_mean_size": 8.8}, "LDA against r²SCAN+rVV10": {"on_each_member's_sign": {"agree": 4, "disagree": 0}, "on_each_pair's_order": {"agree": 5, "disagree": 0, "too_close_to_tell": 1}, "mean_difference": -37.9, "mean_absolute_difference_as_percent_of_the_mean_size": 36.6, "mean_absolute_difference_in_changes_between_members_as_percent_of_their_mean_size": 7.3}, "HSE06 against r²SCAN+rVV10": {"on_each_member's_sign": {"agree": 4, "disagree": 0}, "on_each_pair's_order": {"agree": 5, "disagree": 0, "too_close_to_tell": 1}, "mean_difference": -1.78, "mean_absolute_difference_as_percent_of_the_mean_size": 1.7, "mean_absolute_difference_in_changes_between_members_as_percent_of_their_mean_size": 2.9}}}, {"quantity": "the barrier on the lowest free path found, in meV per formula unit", "methods_and_checks": ["DFT, from structures that the learned potential PET-MAD proposed. Each semilocal functional has its own relaxations, and any other method is a single point on those of r²SCAN+rVV10. A barrier is its top over the starting state, so it leaves out the larger climb from any lower structure on the way. On a free path the rows of atoms needn't reverse in step, so its barrier depends on the cell's size. The main method is r²SCAN+rVV10. The other methods have only the saddle that is highest in the main one. Barriers have no measured values. The nearest checks against measurements follow, for r²SCAN+rVV10. The steepest slope of a uniform reversal's energy against its polarisation, in stress-free cells, against alloy films' coercive fields: 4.0 times as large on 9 values (mark 50%). This missed our marks. In clamped AlScN it's 6 times. Films switch by nuclei and moving walls. That slope's relative changes, against those of coercive fields: the changes are 39% off; 12 of 14 go the right way. This met our marks."], "members": [{"member": "n = 0 (Al36Sc12N48)", "r²SCAN+rVV10": 75.2, "r²SCAN": 73.2, "PBEsol": 71.4, "LDA": 73.4, "HSE06": 72.3}, {"member": "n = 1 (Al34Sc12HfCaN48)", "r²SCAN+rVV10": 74.9, "r²SCAN": 71.8, "PBEsol": 70.8, "LDA": 73.8, "HSE06": 70.7}, {"member": "n = 2 (Al32Sc12Hf2Ca2N48)", "r²SCAN+rVV10": 66.6, "r²SCAN": 64.7, "PBEsol": 59.1, "LDA": 59.0, "HSE06": 62.8}, {"member": "n = 4 (Al28Sc12Hf4Ca4N48)", "note": "Its own record lists a doubt. In LDA no saddle was found near the free path's top, so it has no value there.", "r²SCAN+rVV10": 53.4, "r²SCAN": 51.2, "PBEsol": 43.5, "HSE06": 49.7}], "agreement": {"margin": 2.0, "all methods": {"on_each_member's_sign": {"agree": 4, "disagree": 0}, "on_each_pair's_order": {"agree": 5, "disagree": 0, "too_close_to_tell": 1}}, "r²SCAN against r²SCAN+rVV10": {"on_each_member's_sign": {"agree": 4, "disagree": 0}, "on_each_pair's_order": {"agree": 5, "disagree": 0, "too_close_to_tell": 1}, "mean_difference": -2.3, "mean_absolute_difference_as_percent_of_the_mean_size": 3.4, "mean_absolute_difference_in_changes_between_members_as_percent_of_their_mean_size": 5.2}, "PBEsol against r²SCAN+rVV10": {"on_each_member's_sign": {"agree": 4, "disagree": 0}, "on_each_pair's_order": {"agree": 5, "disagree": 0, "too_close_to_tell": 1}, "mean_difference": -6.32, "mean_absolute_difference_as_percent_of_the_mean_size": 9.4, "mean_absolute_difference_in_changes_between_members_as_percent_of_their_mean_size": 29.4}, "HSE06 against r²SCAN+rVV10": {"on_each_member's_sign": {"agree": 4, "disagree": 0}, "on_each_pair's_order": {"agree": 5, "disagree": 0, "too_close_to_tell": 1}, "mean_difference": -3.65, "mean_absolute_difference_as_percent_of_the_mean_size": 5.4, "mean_absolute_difference_in_changes_between_members_as_percent_of_their_mean_size": 5.4}, "LDA against r²SCAN+rVV10": {"on_each_member's_sign": {"agree": 3, "disagree": 0}, "on_each_pair's_order": {"agree": 2, "disagree": 0, "too_close_to_tell": 1}, "mean_difference": -3.5, "mean_absolute_difference_as_percent_of_the_mean_size": 4.8, "mean_absolute_difference_in_changes_between_members_as_percent_of_their_mean_size": 75.6}}}, {"quantity": "the polarisation that reverses by the layered hexagonal structure, in μC/cm²", "methods_and_checks": ["DFT, from structures that the learned potential PET-MAD proposed. Each semilocal functional has its own relaxations, and any other method is a single point on those of r²SCAN+rVV10. The nearest checks against measurements follow, for r²SCAN+rVV10. The polarisation, against the remanent one of AlScN, AlBN, AlYN, AlGdN, GaScN and ZnMgO films: 7% off on 15 values (mark 10%); the changes are 37% off; 6 of 6 go the right way. This met our marks."], "members": [{"member": "n = 0 (Al36Sc12N48)", "r²SCAN+rVV10": 116.9, "r²SCAN": 117.3, "PBEsol": 115.6, "LDA": 116.6}, {"member": "n = 1 (Al34Sc12HfCaN48)", "r²SCAN+rVV10": 114.4, "r²SCAN": 114.8, "PBEsol": 113.0, "LDA": 113.8}, {"member": "n = 2 (Al32Sc12Hf2Ca2N48)", "r²SCAN+rVV10": 109.7, "r²SCAN": 110.4, "PBEsol": 108.0, "LDA": 108.4}, {"member": "n = 4 (Al28Sc12Hf4Ca4N48)", "r²SCAN+rVV10": 101.7, "r²SCAN": 102.9, "PBEsol": 99.0, "LDA": 98.2}], "agreement": {"margin": 0.3, "all methods": {"on_each_member's_sign": {"agree": 4, "disagree": 0}, "on_each_pair's_order": {"agree": 6, "disagree": 0}}, "r²SCAN against r²SCAN+rVV10": {"on_each_member's_sign": {"agree": 4, "disagree": 0}, "on_each_pair's_order": {"agree": 6, "disagree": 0}, "mean_difference": 0.675, "mean_absolute_difference_as_percent_of_the_mean_size": 0.6, "mean_absolute_difference_in_changes_between_members_as_percent_of_their_mean_size": 5.4}, "PBEsol against r²SCAN+rVV10": {"on_each_member's_sign": {"agree": 4, "disagree": 0}, "on_each_pair's_order": {"agree": 6, "disagree": 0}, "mean_difference": -1.78, "mean_absolute_difference_as_percent_of_the_mean_size": 1.6, "mean_absolute_difference_in_changes_between_members_as_percent_of_their_mean_size": 8.9}, "LDA against r²SCAN+rVV10": {"on_each_member's_sign": {"agree": 4, "disagree": 0}, "on_each_pair's_order": {"agree": 6, "disagree": 0}, "mean_difference": -1.43, "mean_absolute_difference_as_percent_of_the_mean_size": 1.3, "mean_absolute_difference_in_changes_between_members_as_percent_of_their_mean_size": 20.5}}}]}